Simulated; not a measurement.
{"formula": "RbBSe3", "space_group": "P2_1/c", "property": "dielectric response", "method": {"name": "r²SCAN perturbation theory for the field, and r²SCAN+rVV10 finite displacements for the vibrations, at 0 K", "program": "dft", "known_error": "In our tests against measurements, in r²SCAN, electronic permittivities of main-group and closed-shell compounds were typically 4% too high (65 crystals), and static ones under 20 were 4% off (85, mostly measured at room temperature)."}, "notes": ["The indices and the reflectance, at normal incidence, hold well below the gap and above the vibrations, and the polarisability is by Clausius and Mossotti's relation. A single permittivity is a mean over directions, and the single index and the reflectance follow from the mean electronic permittivity. The principal indices are listed lowest first, and the birefringence is their spread.", "Tensors have x along a and y in the plane of a and b, and a Born tensor is that of the atom at its site's listed position, with a row for each direction of the field. An element's sites are numbered in the structure's order.", "The listed frequencies are harmonic, at Γ and transverse, with each degenerate set given once. Stability away from Γ wasn't calculated.", "The remaining notes are on the crystal's structure and ground state.", "The gap in r²SCAN+rVV10 is typically 20 to 30% too narrow, by our tests."], "values": {"static_permittivity": 7.4, "electronic_permittivity": 4.62, "ionic_permittivity": 2.78, "refractive_index": 2.15, "principal_refractive_indices": [1.969, 2.048, 2.408], "birefringence": 0.439, "reflectance_below_the_gap": 0.133, "electronic_polarisability_Å3_per_formula_unit": 17.3, "static_permittivity_tensor": [[6.08, 0, 0.07], [0, 6.42, 0], [0.07, 0, 9.7]], "electronic_permittivity_tensor": [[3.92, 0, -0.27], [0, 4.19, 0], [-0.27, 0, 5.76]], "born_charges_e": [{"site": "Rb", "mean": 1.34, "tensor": [[1.36, -0.06, -0.01], [-0.08, 1.4, 0.02], [0.02, 0.09, 1.26]]}, {"site": "B", "mean": 1.17, "tensor": [[1.05, -0.13, -0.34], [0, 0.8, 0], [-1.0, 0, 1.67]]}, {"site": "Se1", "mean": -1.26, "tensor": [[-1.03, -0.31, 0.34], [-0.24, -0.83, 0.07], [0.36, 0.19, -1.91]]}, {"site": "Se2", "mean": -0.61, "tensor": [[-0.53, 0.16, 0.18], [0.03, -0.87, 0.07], [0.31, -0.11, -0.43]]}, {"site": "Se3", "mean": -0.64, "tensor": [[-0.84, 0.04, -0.17], [0.16, -0.5, 0.43], [0.3, 0.45, -0.59]]}], "infrared_active_frequencies_cm-1": [35, 46, 52, 68, 70, 79, 80, 82, 91, 109, 132, 140, 144, 150, 154, 187, 197, 224, 230, 265, 276, 537, 539, 573, 601, 646, 664], "permittivity_that_each_adds": [0.14, 0.0, 1.1, 0.08, 0.39, 0.07, 0.01, 0.47, 0.16, 0.08, 0.01, 0.01, 0.0, 0.01, 0.0, 0.0, 0.0, 0.0, 0.0, 0.0, 0.0, 0.0, 0.17, 0.03, 0.03, 0.02, 0.0], "other_optical_frequencies_cm-1": [30, 37, 42, 50, 52, 57, 60, 63, 77, 82, 83, 88, 112, 133, 141, 146, 151, 153, 186, 198, 226, 230, 265, 275, 538, 539, 572, 606, 645, 666], "highest_polar_longitudinal_frequency_cm-1": 664}, "structure": {"cell": {"a": 7.211, "b": 12.312, "c": 6.169, "beta": 105.11}, "sites": [["Rb", "4e", 0.2437, 0.0764, 0.2948], ["B", "4e", 0.1982, 0.7294, 0.1789], ["Se", "4e", 0.0353, 0.6921, 0.8633], ["Se", "4e", 0.2969, 0.5872, 0.3384], ["Se", "4e", 0.4427, 0.6805, 0.6767]], "relaxed_in": "r²SCAN+rVV10", "starting_structure": "a measured one from the Crystallography Open Database"}, "ground_state": {"method": "r²SCAN+rVV10", "program": "dft", "energy_above_hull_meV_per_atom": 0, "magnetic_order": "none"}, "notes_on_the_results": {"notes": ["Of the 2.78 that the ions add to the mean permittivity, 1.10 comes from the vibration at 52 cm⁻¹ (kinetic energy 70% Rb and 28% Se), 0.47 from that at 82 cm⁻¹ (65% Rb and 34% Se) and 0.39 from that at 70 cm⁻¹ (80% Rb and 19% Se). The lowest vibration that adds 0.1 or more is at 35 cm⁻¹ (56% Se and 44% Rb), and adds 0.14. The polar vibrations' mean frequency, weighted by what each adds and taken over inverse squares, is 61 cm⁻¹.", "The lowest optical vibration's kinetic energy is 92% Se, and the highest one's 98% B.", "The structure's symmetry forbids piezoelectricity."]}, "run_times": {"this_property": ["r²SCAN+rVV10 finite-difference Γ-point phonons with their ground state (20 atoms, 40 k-points): 8.1 min on 16 vCPUs (Intel Xeon).", "r²SCAN DFPT permittivity and Born charges with their ground state (20 atoms, 40 k-points, further k-points of its own for the field's response): 66 s on 16 vCPUs (Intel Xeon).", "Together these used 2.4 vCPU-hours."]}}